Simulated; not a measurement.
{"formula": "C12H8CuN2O4", "space_group": "Cc", "property": "orbital make-up of the electronic states", "method": {"name": "r²SCAN+rVV10, with Löwdin's projections of the states", "program": "our DFT code", "known_error": "In our tests on 61 crystals, our DFT code and VASP agreed within 0.05 eV on a centre and 1 point on a share nine times in ten, but another choice of orbitals often changes a share by 10 to 60% of itself, and typically moves a centre by 0.1 eV, or by 0.3 for an early metal's d and 0.7 for a metal's p."}, "notes": ["Our DFT code projects the states on free atoms' orbitals, made orthogonal by Löwdin's method, and our own script averages over energy, so counts and shares are approximate.", "A shell's centre is the mean energy of the middle 80% of its filled states, over all its element's atoms, and its marks are the means around their 10% and 90% points. Its count includes its share of the bonds, so a formally empty shell has one too.", "Energies are from the valence-band top, and states are counted down to −12 eV. A shell may have gaps between its marks, so its centre is a mean and needn't be a level. Weight in a distant band can pull a mark far out, and the centre too.", "The shares of the highest filled and the lowest empty state are means over any states that are degenerate with them. Those within 0.3 eV can differ, since a flatter band nearby can outweigh that state.", "The rest of the states lies in shells that aren't named, such as most elements' outer s, or in no orbital, as between the atoms. Most metals' empty p shells aren't projected on, so their neighbours' counts and shares take in part of that weight.", "The remaining notes are on the crystal's structure and ground state.", "r²SCAN binds monovalent Cu in oxides too weakly against divalent Cu and the metal, by about 0.1 eV for each Cu atom in our test against measurement. So it makes Cu₂O unstable against CuO and Cu, though the real one is stable.", "Without a U, the gap in r²SCAN+rVV10 of a compound with moments on an open d shell can be several times too narrow.", "r²SCAN+rVV10 can choose the wrong magnetic order, or give one to a crystal that really has none."], "caution": "Some of these results are doubtful; see the notes after them.", "values": {"filled_shells": {"N 2p": {"electrons_per_atom": 3.6, "centre_eV": -5.31, "lower_mark_eV": -10.4, "upper_mark_eV": -2.1}, "H 1s": {"electrons_per_atom": 0.7, "centre_eV": -6.39, "lower_mark_eV": -10.5, "upper_mark_eV": -3.8}, "Cu 3d": {"electrons_per_atom": 9.3, "centre_eV": -2.0, "lower_mark_eV": -4.3, "upper_mark_eV": -0.6}, "C 2p": {"electrons_per_atom": 2.6, "centre_eV": -5.49, "lower_mark_eV": -10.0, "upper_mark_eV": -1.9}, "O 2p": {"electrons_per_atom": 4.7, "centre_eV": -3.52, "lower_mark_eV": -7.4, "upper_mark_eV": -0.9}}, "shares_within_0.3_eV_of_the_valence_band_top_percent": {"Cu 3d": 33, "O 2p": 29, "N 2p": 19, "C 2p": 7, "H 1s": 2, "the rest": 9}, "shares_within_0.3_eV_of_the_conduction_band_bottom_percent": {"Cu 3d": 59, "O 2p": 15, "N 2p": 12, "C 2p": 4, "H 1s": 1, "the rest": 9}, "shares_of_the_highest_filled_state_percent": {"Cu 3d": 32, "O 2p": 29, "N 2p": 21, "C 2p": 7, "H 1s": 2, "the rest": 10}, "shares_of_the_lowest_empty_state_percent": {"Cu 3d": 59, "O 2p": 15, "N 2p": 12, "C 2p": 5, "H 1s": 1, "the rest": 9}}, "structure": {"cell": {"a": 4.871, "b": 24.579, "c": 11.019, "beta": 96.58}, "sites": [["N", "4a", 0, 0.0554, 0], ["N", "4a", 0.1854, 0.325, 0.2808], ["H", "4a", 0.0488, 0.462, 0.7097], ["H", "4a", 0.1972, 0.4994, 0.9448], ["H", "4a", 0.2291, 0.277, 0.7913], ["H", "4a", 0.2976, 0.2544, 0.0309], ["H", "4a", 0.326, 0.1058, 0.0641], ["H", "4a", 0.387, 0.4281, 0.093], ["H", "4a", 0.404, 0.1922, 0.9019], ["H", "4a", 0.4555, 0.337, 0.1533], ["Cu", "4a", 0.3368, 0.3865, 0.3859], ["C", "4a", 0.2052, 0.2651, 0.1123], ["C", "4a", 0.2339, 0.0226, 0.6633], ["C", "4a", 0.2345, 0.066, 0.0725], ["C", "4a", 0.2926, 0.3109, 0.179], ["C", "4a", 0.3552, 0.0655, 0.7514], ["C", "4a", 0.3577, 0.028, 0.1542], ["C", "4a", 0.3831, 0.4938, 0.5065], ["C", "4a", 0.3912, 0.2526, 0.7589], ["C", "4a", 0.3893, 0.3167, 0.5813], ["C", "4a", 0.4882, 0.2062, 0.8206], ["C", "4a", 0.4915, 0.4667, 0.0875], ["C", "4a", 0.5001, 0.2675, 0.6523], ["O", "4a", 0.0183, 0.1711, 0.9898], ["O", "4a", 0.1093, 0.4413, 0.2912], ["O", "4a", 0.186, 0.3408, 0.6123], ["O", "4a", 0.2056, 0.1036, 0.7779]], "relaxed_in": "r²SCAN+rVV10", "starting_structure": "a measured one from the Crystallography Open Database"}, "ground_state": {"method": "r²SCAN+rVV10", "program": "our DFT code", "energy_above_hull_meV_per_atom": 248, "magnetic_order": "antiferromagnetic", "kind_of_order_is_decided_in_this_method": false}, "notes_on_the_results": {"notes": ["What a shell has below the lowest energy that is counted, as in the 2s bands of N, O and F, is left out, so its count can be short. That limit may run through a band here, so the marks and centres of N 2p, H 1s and C 2p may depend on it.", "The remaining notes are on the crystal's structure and ground state.", "The magnetic order is undecided, since the lowest states are too close to rank with confidence.", "The gap depends on the order: in r²SCAN+rVV10 and on the same k-points, another state, with a net moment of 1.0 μB per formula unit, has a gap that is 0.07 eV narrower."]}, "run_times": {"this_property": ["Our DFT code, r²SCAN+rVV10 single point with density of states (54 atoms, 108 k-points, 720-point k-mesh for the density of states, spin-polarised): 22 min on 16 vCPUs (AMD EPYC)."]}}